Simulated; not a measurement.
{"formula": "Sc5Fe2In4", "space_group": "Pbam", "property": "altermagnetism and spin splitting", "method": {"name": "r²SCAN", "program": "dft", "known_error": "Its classing of a given order agreed with a second analysis for all 137 antiferromagnets in our tests, so it is as sure as the calculated order and structure."}, "notes": ["The remaining notes are on the crystal's structure and ground state.", "r²SCAN puts the magnetic metals Cr, Fe and Co too low in energy beside many of their compounds, so one that has been made can seem unstable, most of all where that element is among its competing phases.", "r²SCAN can give a metal moments that are too large, or that the real one lacks, and can choose the wrong order."], "structure": {"cell": {"a": 7.508, "b": 17.376, "c": 3.416}, "sites": [["Sc", "2a", 0, 0, 0], ["Sc", "4g", 0.1237, 0.4133, 0], ["Sc", "4g", 0.2459, 0.7181, 0], ["Fe", "4h", 0.0421, 0.303, 0.5], ["In", "4h", 0.0737, 0.8483, 0.5], ["In", "4h", 0.2002, 0.5678, 0.5]], "relaxed_in": "r²SCAN", "starting_structure": "a guess, made by putting other elements into another crystal's structure, and relaxing or resizing it with learned potentials"}, "values": {"is_altermagnet": false, "largest_spin_moment_within_a_sphere_μB": 2.27, "best_other_order_less_best_altermagnet_meV_per_magnetic_atom": -92}, "ground_state": {"method": "r²SCAN", "program": "dft", "energy_above_hull_meV_per_atom": 87, "magnetic_order": "antiferromagnetic"}, "notes_on_the_results": {"notes": ["In the calculated order, spins are parallel out to 6.83 Å, and opposed in all of the Fe–Fe pairs at 6.88 Å and in none at 7.51 Å. The real crystal's pattern can be another.", "It isn't an altermagnet, since an inversion takes one spin's atoms to the other's, which makes the two spins' bands the same at every k-point. Of the orders that were searched, the best altermagnet lies 92 meV per Fe higher. That compares the best order of each sort on the structure and k-points of the search's rougher runs, and so leaves out what each gains by relaxing."]}}